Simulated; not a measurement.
{"material": "amorphous SiO₂/largely crystalline HfO₂ with an oxide layer of Gd", "family": "dipole layers between amorphous silica and largely crystalline hafnia", "design": {"dopant": "Gd", "codopant": null, "share": 50}, "added_cations_1e14_per_cm2": {"Gd": 7.26}, "method": "Learned potentials made this structure. NEP89 quenched the two films, and PET-MAD relaxed them, and then, with every mass set to 25 u, melted the middle of the stack at 5000 K, held it at 3200 K for 4.5 ps, cooled it to 1400 K in 9 ps and then to 100 K, and relaxed it. r²SCAN in VASP at 420 eV (PAW, Γ point, dipole correction) then relaxed it for up to 12 steps, towards 0.12 eV/Å. Atoms tagged 0 stayed where the potentials put them, and those tagged 2 moved as one body. A threshold shift is the vacuum step of a blank, which is the same stack with a layer of HfO₂, less this stack's. The learned potential is poor for open 4f shells, so it melted Y in place of Gd, and only the DFT relaxation tells the two apart. There Gd is trivalent, with its 4f electrons held in the core, so their levels are left out of the gap. Our DFT code has no PAW file of Eu, Gd or Yb with 4f in the core, so VASP calculated these cells. The undoped ones are our DFT code's.", "check_against_measurements": "This method missed its check: for six elements, differences between mean shifts were 0.32 V off, where 0.25 was allowed and predicting no change gives 0.44. That supports a large change's direction, and not its size. The other quantities are unchecked. Measured with Gd alone, in other stacks: about −0.35 V from a cap of unknown dose, though +0.11 V without the gate's silicon overlayer (Caraveo-Frescas et al., Applied Physics Letters, 2012).", "limits": "There is no silicon channel, gate metal or fixed charge, and the layer was put at the interface by hand. The potentials have no explicit long-range electrostatics. PET-MAD's energies favour large dipoles more than r²SCAN's do, so it probably exaggerates differences between layers. The slab's free faces can set its gap. The melt's height is fixed by an assumed volume for each oxide, which the added thickness mostly repeats.", "note": "This is one small glass. Its step scatters from glass to glass by 0.6 to 1.2 V, depending on the layer, so only the mean of many is a prediction. A state's shares are of its weight inside VASP's PAW spheres, and another division would give other shares.", "zero_of_the_shifts": "The blank only adds HfO₂ to HfO₂, which should shift nothing, yet its vacuum step lies 0.26 ± 0.05 V from that of the stack with no layer, for an unknown cause. So the zero of these shifts is unsure by about that much, and those from the blank were mostly more negative than the measured ones.", "threshold_shift_of_all_cells_V": {"mean": -0.396, "standard_error": 0.07, "cells": 127, "mean_from_the_stack_with_no_layer": -0.132}, "r2SCAN": {"vacuum_step_hafnia_less_silica_eV": -1.882, "slab_gap_eV": 4.093, "highest_filled_state_shares": {"O": 0.95, "Si": 0.0, "Hf": 0.0, "Gd": 0.04}, "lowest_empty_state_shares": {"O": 0.14, "Si": 0.0, "Hf": 0.86, "Gd": 0.0}, "threshold_shift_V": 0.338, "largest_force_left_eV_per_angstrom": 0.154, "dopants": {"Gd": {"effective_coordination_number": 5.13, "oxygen_bond_angstrom": 2.285, "share_of_its_oxygens_on_Si": 0.43, "share_of_its_oxygens_on_Hf": 0.53}}, "Si_O_Si_bridges": 42, "oxygens_on_one_Si": 12, "O_O_bonds": 0}, "structure_from_the_learned_potentials": {"cell_angstrom": [10.5, 10.5, 29.0], "elements": "O Si Si Si O O O Si O O O O O O O Si O O Si Si O O Si O O Si O O Si O Si O Si O Si O O O Si O O O O O Si Si O O O Si O O O O Si O O Si O O O O O Si O Si O Si Si Si O O O O O Hf O Hf O O Hf Hf Hf Hf Hf O O O Hf O O O O Hf O Hf O O O O O O O O O O O O O Hf O Hf Hf O Hf Hf O O O O Hf Hf O O O Hf O O Hf O Hf Hf Hf O O O Hf O O O O Hf O O O Gd Gd O Gd O Gd O O O Gd Gd O Gd O O O Gd O O", "tags": "11101010011010101100010010001110100001111110111101101010100001010011101011112111111121212122222122121222122212212221111121112221112222112212212111111111111111111111", "positions_angstrom": [[8.599, 8.887, 14.998], [7.431, 8.965, 10.198], [4.841, 8.127, 11.89], [6.634, 8.382, 7.278], [4.972, 0.791, 10.328], [3.826, 2.789, 8.592], [8.917, 8.304, 10.212], [9.465, 2.589, 8.045], [0.504, 2.255, 7.581], [0.69, 9.44, 15.952], [9.491, 5.753, 10.208], [0.215, 10.23, 7.539], [5.043, 7.535, 13.395], [9.564, 5.928, 5.858], [6.312, 8.232, 11.149], [0.152, 10.073, 5.903], [10.12, 4.02, 14.762], [6.927, 2.567, 9.993], [8.408, 1.641, 5.608], [4.251, 2.934, 7.053], [5.741, 6.997, 7.279], [1.17, 1.323, 14.673], [5.97, 5.375, 7.2], [7.142, 5.053, 6.136], [7.159, 4.831, 11.186], [5.689, 0.572, 5.87], [8.088, 7.968, 6.734], [10.138, 7.206, 8.168], [0.64, 2.028, 10.556], [1.969, 5.583, 12.148], [6.267, 4.066, 10.092], [8.391, 1.663, 7.243], [3.283, 3.77, 9.83], [6.766, 9.087, 8.72], [2.854, 0.858, 5.916], [1.548, 0.157, 5.244], [4.211, 0.313, 5.2], [1.236, 0.754, 9.757], [10.065, 7.198, 9.771], [6.114, 1.298, 12.354], [4.717, 3.937, 10.631], [0.166, 9.655, 13.421], [2.759, 5.3, 9.614], [4.683, 4.481, 6.753], [10.229, 8.806, 14.767], [4.746, 8.078, 14.944], [8.584, 6.444, 12.622], [9.775, 2.449, 9.703], [3.076, 2.492, 5.991], [6.517, 1.2, 10.732], [1.098, 7.342, 10.324], [6.43, 4.784, 8.636], [4.285, 9.617, 12.176], [9.149, 4.119, 7.649], [8.709, 5.288, 11.543], [2.651, 0.53, 7.526], [3.728, 7.302, 11.046], [9.586, 7.378, 6.635], [9.504, 0.503, 5.21], [8.792, 3.213, 5.21], [6.974, 1.133, 5.02], [1.934, 3.09, 10.591], [6.045, 9.573, 6.365], [4.548, 0.686, 11.925], [5.433, 1.809, 6.907], [8.686, 4.574, 6.155], [0.447, 1.661, 12.14], [0.091, 0.782, 13.558], [2.364, 6.396, 10.827], [1.196, 0.878, 8.16], [7.629, 0.043, 10.584], [10.424, 8.464, 5.738], [8.342, 2.954, 20.187], [8.498, 7.908, 20.287], [1.386, 5.138, 19.819], [6.477, 9.656, 19.744], [10.138, 1.361, 22.165], [2.972, 4.048, 19.907], [6.891, 5.857, 19.196], [1.301, 10.216, 18.993], [5.106, 6.841, 18.588], [8.484, 6.866, 18.462], [10.141, 9.223, 19.815], [8.226, 1.708, 18.277], [6.638, 5.14, 23.554], [8.355, 5.842, 16.596], [4.889, 9.092, 23.918], [4.583, 5.339, 19.855], [4.889, 7.724, 22.448], [1.328, 8.109, 20.409], [3.134, 3.889, 21.968], [6.638, 6.608, 22.159], [10.141, 3.889, 21.971], [10.137, 5.138, 23.556], [3.136, 1.36, 22.162], [9.875, 4.42, 16.685], [4.885, 3.843, 23.918], [1.39, 9.088, 23.92], [4.819, 2.713, 20.284], [10.137, 6.608, 22.163], [3.362, 3.402, 18.06], [1.39, 3.842, 23.93], [1.387, 1.031, 23.98], [8.388, 1.035, 23.979], [6.184, 7.696, 15.658], [8.384, 6.286, 23.977], [6.645, 3.887, 21.97], [4.889, 1.033, 23.972], [4.994, 8.11, 20.285], [4.888, 2.474, 22.447], [6.645, 9.137, 21.964], [6.446, 4.03, 16.367], [1.387, 7.723, 22.445], [1.387, 6.285, 23.977], [8.388, 7.725, 22.446], [2.964, 9.175, 19.762], [6.449, 3.051, 18.299], [8.39, 0.059, 19.749], [2.817, 3.554, 14.62], [3.287, 7.828, 18.301], [10.138, 10.385, 23.551], [10.385, 3.824, 19.88], [1.465, 2.606, 20.362], [10.083, 8.06, 18.168], [3.14, 6.609, 22.163], [6.64, 10.389, 23.55], [10.14, 9.138, 21.964], [6.455, 0.541, 17.995], [6.363, 4.103, 19.965], [9.494, 5.2, 18.729], [1.387, 2.476, 22.454], [8.39, 2.478, 22.452], [3.137, 10.385, 23.549], [8.393, 3.843, 23.929], [9.045, 0.397, 17.107], [8.216, 3.025, 16.471], [3.137, 5.138, 23.554], [6.642, 1.36, 22.16], [5.139, 2.52, 16.109], [4.89, 6.285, 23.98], [8.391, 9.092, 23.921], [4.578, 1.714, 18.112], [3.137, 9.137, 21.963], [4.538, 0.044, 19.506], [3.096, 0.919, 17.044], [7.934, 6.729, 14.57], [1.46, 7.548, 16.735], [10.256, 2.743, 18.055], [8.338, 3.118, 13.788], [4.824, 9.731, 15.136], [3.494, 1.417, 14.855], [5.172, 5.453, 17.076], [0.032, 7.233, 14.929], [3.454, 7.26, 15.557], [7.0, 9.724, 16.197], [1.233, 3.89, 13.148], [9.484, 3.989, 12.154], [3.211, 4.787, 16.217], [6.717, 8.329, 18.207], [3.45, 1.509, 12.686], [1.195, 5.345, 16.786], [0.799, 0.819, 17.019], [9.093, 1.172, 13.948], [6.893, 4.603, 14.55]]}, "structure_after_r2SCAN": {"cell_angstrom": [10.5, 10.5, 29.0], "elements": "O Si Si Si O O O Si O O O O O O O Si O O Si Si O O Si O O Si O O Si O Si O Si O Si O O O Si O O O O O Si Si O O O Si O O O O Si O O Si O O O O O Si O Si O Si Si Si O O O O O Hf O Hf O O Hf Hf Hf Hf Hf O O O Hf O O O O Hf O Hf O O O O O O O O O O O O O Hf O Hf Hf O Hf Hf O O O O Hf Hf O O O Hf O O Hf O Hf Hf Hf O O O Hf O O O O Hf O O O Gd Gd O Gd O Gd O O O Gd Gd O Gd O O O Gd O O", "tags": "11101010011010101100010010001110100001111110111101101010100001010011101011112111111121212122222122121222122212212221111121112221112222112212212111111111111111111111", "positions_angstrom": [[8.393, 9.274, 14.976], [7.425, 9.019, 10.198], [4.791, 8.238, 11.854], [6.634, 8.382, 7.278], [4.947, 0.864, 10.278], [3.826, 2.789, 8.592], [8.914, 8.362, 10.206], [9.465, 2.589, 8.045], [0.504, 2.255, 7.581], [0.494, 9.807, 15.921], [9.473, 5.824, 10.224], [0.215, 10.23, 7.539], [4.992, 7.739, 13.404], [9.564, 5.928, 5.858], [6.293, 8.332, 11.178], [0.152, 10.073, 5.903], [10.029, 4.291, 14.81], [6.93, 2.626, 10.065], [8.408, 1.641, 5.608], [4.251, 2.934, 7.053], [5.741, 6.997, 7.279], [1.124, 1.578, 14.573], [5.97, 5.375, 7.2], [7.142, 5.053, 6.136], [7.113, 4.932, 11.187], [5.689, 0.572, 5.87], [8.088, 7.968, 6.734], [10.138, 7.206, 8.168], [0.634, 2.09, 10.51], [1.965, 5.643, 12.076], [6.251, 4.115, 10.105], [8.391, 1.663, 7.243], [3.274, 3.817, 9.792], [6.766, 9.087, 8.72], [2.854, 0.858, 5.916], [1.548, 0.157, 5.244], [4.211, 0.313, 5.2], [1.224, 0.784, 9.76], [10.063, 7.256, 9.764], [6.017, 1.311, 12.349], [4.695, 3.993, 10.616], [0.005, 9.873, 13.392], [2.774, 5.357, 9.549], [4.683, 4.481, 6.753], [10.018, 9.127, 14.778], [4.586, 8.378, 14.902], [8.523, 6.561, 12.616], [9.75, 2.479, 9.691], [3.076, 2.492, 5.991], [6.483, 1.24, 10.74], [1.106, 7.403, 10.285], [6.43, 4.784, 8.636], [4.144, 9.704, 12.063], [9.149, 4.119, 7.649], [8.657, 5.398, 11.545], [2.651, 0.53, 7.526], [3.746, 7.339, 11.005], [9.586, 7.378, 6.635], [9.504, 0.503, 5.21], [8.792, 3.213, 5.21], [6.974, 1.133, 5.02], [1.904, 3.161, 10.509], [6.045, 9.573, 6.365], [4.452, 0.772, 11.858], [5.433, 1.809, 6.907], [8.686, 4.574, 6.155], [0.4, 1.789, 12.088], [0.012, 0.999, 13.51], [2.375, 6.452, 10.76], [1.196, 0.878, 8.16], [7.604, 0.097, 10.582], [10.424, 8.464, 5.738], [8.173, 3.39, 20.161], [8.316, 8.354, 20.239], [1.232, 5.569, 19.734], [6.314, 10.083, 19.721], [9.95, 1.834, 22.109], [2.8, 4.461, 19.848], [6.708, 6.309, 19.21], [1.135, 10.623, 18.934], [4.937, 7.263, 18.552], [8.279, 7.288, 18.426], [9.962, 9.66, 19.759], [8.07, 2.125, 18.275], [6.45, 5.613, 23.497], [8.101, 6.179, 16.588], [4.702, 9.565, 23.862], [4.389, 5.76, 19.79], [4.702, 8.197, 22.391], [1.152, 8.568, 20.359], [2.946, 4.362, 21.911], [6.45, 7.08, 22.103], [9.954, 4.362, 21.914], [9.95, 5.611, 23.5], [2.948, 1.833, 22.106], [9.698, 4.829, 16.675], [4.697, 4.316, 23.862], [1.203, 9.561, 23.863], [4.64, 3.161, 20.247], [9.949, 7.081, 22.107], [3.185, 3.772, 18.018], [1.202, 4.315, 23.874], [1.199, 1.504, 23.924], [8.2, 1.508, 23.923], [5.98, 8.036, 15.713], [8.196, 6.759, 23.921], [6.457, 4.36, 21.914], [4.701, 1.506, 23.916], [4.815, 8.543, 20.247], [4.701, 2.947, 22.39], [6.458, 9.61, 21.908], [6.305, 4.449, 16.37], [1.199, 8.196, 22.389], [1.199, 6.758, 23.921], [8.201, 8.198, 22.389], [2.803, 9.616, 19.718], [6.313, 3.481, 18.286], [8.222, 0.488, 19.73], [2.72, 3.811, 14.618], [3.141, 8.264, 18.271], [9.95, 10.858, 23.494], [10.214, 4.287, 19.84], [1.277, 3.06, 20.324], [9.867, 8.485, 18.133], [2.952, 7.082, 22.107], [6.452, 10.862, 23.493], [9.952, 9.611, 21.907], [6.311, 0.97, 18.01], [6.17, 4.544, 19.921], [9.317, 5.66, 18.708], [1.199, 2.949, 22.398], [8.202, 2.951, 22.396], [2.949, 10.858, 23.493], [8.205, 4.316, 23.873], [8.921, 0.82, 17.136], [8.054, 3.404, 16.443], [2.949, 5.61, 23.498], [6.454, 1.832, 22.104], [5.055, 2.87, 16.11], [4.702, 6.758, 23.924], [8.204, 9.565, 23.864], [4.436, 2.122, 18.079], [2.949, 9.61, 21.906], [4.378, 0.472, 19.489], [3.017, 1.243, 17.026], [7.73, 7.073, 14.5], [1.278, 7.944, 16.814], [10.085, 3.203, 18.037], [8.201, 3.401, 13.872], [4.66, 10.036, 15.006], [3.468, 1.699, 14.804], [5.001, 5.835, 17.088], [-0.257, 7.548, 15.004], [3.27, 7.608, 15.507], [6.778, 10.098, 16.182], [1.124, 4.006, 13.121], [9.414, 4.105, 12.185], [3.037, 5.184, 16.145], [6.54, 8.757, 18.189], [3.37, 1.651, 12.59], [1.009, 5.729, 16.772], [0.659, 1.252, 16.948], [9.051, 1.463, 13.965], [6.684, 4.95, 14.539]]}, "run_times": ["melt and quench of 2 cells with the learned potential PET-MAD, 64 runs (164 atoms): 2,354 to 4,982 s each on 4 vCPUs (AMD EPYC, Intel Xeon).", "r²SCAN relaxation in VASP, 128 runs (164 atoms): 1,077 to 14,718 s each on 16 vCPUs (AMD EPYC, Intel Xeon).", "HSE06 single point in VASP, 4 runs (164 atoms): 1,086 to 1,858 s each on 16 vCPUs (AMD EPYC)."]}